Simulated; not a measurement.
{"formula": "Y2MgBi", "space_group": "P4/mmm", "property": "plasma frequency and Fermi velocity", "method": {"name": "r²SCAN+rVV10", "program": "The DFT code and BoltzTraP2 26.3.1", "known_error": "In our tests on 28 metals, its plasma frequencies missed the measured ones by 13% in the median and were mostly too high, most of all in the magnets Fe and FeSn, at 1.7 and 2.6 times the measured."}, "notes": ["BoltzTraP2 interpolated the bands from 168 irreducible k-points. The sums over the Fermi surface are at 300 K, without spin–orbit coupling. The plasma frequency is Drude's, unscreened. All electrons are taken to have one mean free path λ, which isn't calculated. Correlations that make electrons heavier are left out.", "These are the figures of the magnetic order that is given, and can change much with that order.", "The remaining notes are on the crystal's structure and ground state.", "r²SCAN+rVV10 can give a metal moments that are too large, or that the real one lacks, and can choose the wrong order."], "values": {"plasma_frequency_eV": 2.16, "rms_fermi_velocity_1e5_m_per_s": 5.73, "resistivity_times_mean_free_path_1e-16_ohm_m2": 63.5, "lowest_plasma_frequency_eV": 1.73, "highest_plasma_frequency_eV": 2.84, "resistivity_times_mean_free_path_along_best_axis_1e-16_ohm_m2": 36.9, "resistivity_times_mean_free_path_along_worst_axis_1e-16_ohm_m2": 99.6}, "structure": {"cell": {"a": 4.039, "c": 6.73}, "sites": [["Y", "2g", 0, 0, 0.2543], ["Mg", "1c", 0.5, 0.5, 0], ["Bi", "1d", 0.5, 0.5, 0.5]], "relaxed_in": "r²SCAN+rVV10", "starting_structure": "a calculated one from the Alexandria database"}, "ground_state": {"method": "r²SCAN+rVV10", "program": "dft", "energy_above_hull_meV_per_atom": 80, "magnetic_order": "antiferromagnetic"}, "notes_on_the_results": {"notes": ["The plasma frequency is 1.73 eV in the ab plane and 2.84 along c, with a root mean square of 2.16. On their own k-mesh, these sums have 0.15 states per eV and atom at the Fermi level.", "The resistivity times λ is 99.6 × 10⁻¹⁶ Ω m² in the ab plane and 36.9 along c, with a harmonic mean of 63.5."]}, "run_times": {"this_property": ["r²SCAN+rVV10 single point with band energies, 3 runs (8 atoms, 1,152 k-points, spin-polarised): from 27 s (bands at 320 k-points) to 36 s (bands at 69 k-points) on 16 vCPUs (Intel Xeon), summing to 92 s.", "BoltzTraP2, band interpolation and Boltzmann transport, 2 runs (8 atoms, 10 bands): 4 s (69 irreducible k-points) and 4 s (168 irreducible k-points) on 4 vCPUs (AMD EPYC).", "Together these used 25 vCPU-minutes."]}}